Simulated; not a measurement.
{"formula": "CuTeF6", "space_group": "Cc", "property": "relaxed structure and formation energy", "method": {"name": "r²SCAN+U (U = 3 eV on Cu)", "program": "dft", "known_error": "On oxides, oxysalts and halides of mono- and divalent Cu in our tests, each left out of the fit of its elements' energies, it missed measured formation enthalpies by 0.02 eV per atom on average. Its competing phases and elements may have used any of our builds. Put on one zero, their energies agreed within 0.13 meV per atom in nine of ten, but about one magnetic run in fifty ended in another state."}, "notes": ["A learned potential took the relaxation's first steps, and DFT finished it. No distortion of lower symmetry was looked for, except any that an order of spins or orbitals brings, so the crystal may be unstable against one.", "The values with spin–orbit coupling rest on a further run, with no atom moved and the spins started along c. All the others leave it out.", "The hull is built from a list of measured and predicted phases of these elements, in the same method. Most of those were relaxed by a learned potential and then loosely by DFT, which in a few left the potential's cell as it was.", "The energies of the metals with a U, and of O₂, F₂ and Cl₂, each have a shift that is fitted to measured formation enthalpies.", "A label such as F1 counts that element's sites, in the structure's order.", "The formation energy is relative to Cu's fitted energy, trigonal Te and F₂'s fitted energy.", "Our list of phases has no other structure of this formula, so none was compared.", "In our tests on five chlorides and bromides, the gap in r²SCAN with a U was up to 1.5 eV too narrow. We have tested no fluoride, whose gap may be several eV too narrow.", "r²SCAN+U can choose the wrong magnetic order, or give one to a crystal that really has none.", "With a U, an order of the d orbitals can distort a crystal far more than it really does."], "caution": "Some of these results are doubtful; see the notes after them.", "values": {"formation_energy_eV_per_atom": -2.044, "energy_above_hull_meV_per_atom": 65, "band_gap_eV": 2.56, "gap_is_direct": false, "least_direct_gap_eV": 2.62, "density_g_per_cm3": 4.41, "volume_Å3_per_atom": 14.35, "magnetic_order": "antiferromagnetic", "kind_of_order_is_decided_in_this_method": true, "net_moment_μB_per_formula_unit": 0.0, "formation_energy_with_spin_orbit_eV_per_atom": -2.034, "band_gap_with_spin_orbit_eV": 2.55, "dimensions_of_bonding": 3, "is_polar": true, "nearest_neighbours_Å": {"Cu–F": 1.83, "Te–F": 1.89}, "neighbours": {"Cu": "5 F (4 at 1.83 to 2.00 and 1 at 2.34 Å) [distorted CuF₅ square pyramid]", "Te": "6 F at 1.89 to 2.32 Å", "F1": "1 Te at 1.89 Å", "F2, F3 and F5": "1 Cu at 1.83 to 1.94 Å and 1 Te at 2.10 to 2.32 Å (Cu–F–Te 125 to 145°)", "F4": "1 Te at 1.93 Å and 1 Cu at 2.34 Å (Te–F–Cu 137°)", "F6": "1 Cu at 2.00 Å and 1 Te at 2.00 Å (Cu–F–Te 138°)"}, "lowest_mixture_of_other_formulas": [{"formula": "TeF4", "space_group": "P2_12_12_1", "share_of_atoms": 0.625, "formation_energy_eV_per_atom": -2.248, "structure_is_from": "the Materials Project"}, {"formula": "CuF2", "space_group": "P2_1/c", "share_of_atoms": 0.375, "formation_energy_eV_per_atom": -1.878, "structure_is_from": "the Materials Project"}], "energy_above_that_mixture_meV_per_atom": 65}, "structure": {"cell": {"a": 4.811, "b": 9.146, "c": 10.685, "beta": 102.46}, "sites": [["Cu", "4a", 0, 0.055, 0], ["Te", "4a", 0.1581, 0.276, 0.7473], ["F", "4a", 0.0524, 0.2451, 0.3165], ["F", "4a", 0.1515, 0.0783, 0.8473], ["F", "4a", 0.2182, 0.4357, 0.9072], ["F", "4a", 0.2283, 0.1443, 0.617], ["F", "4a", 0.2625, 0.1881, 0.0818], ["F", "4a", 0.2891, 0.4323, 0.6419]], "relaxed_in": "r²SCAN+U (U = 3 eV on Cu)", "before_relaxation": {"source": "a calculated one from the Alexandria database", "space_group": "P-31c", "cell": {"a": 5.296, "c": 9.879}, "sites": [["Cu", "2c", "1/3", "2/3", 0.25], ["Te", "2b", 0, 0, 0], ["F", "12i", 0.0479, 0.3363, 0.1225]]}}, "notes_on_the_results": {"notes": ["The crystal's relaxation moved far from the starting structure.", "The crystal's relaxation began in space group P-31c with 16 atoms in the primitive cell, and didn't keep that symmetry.", "Through its 5 F, Cu shares corners with 5 Te. Through its 6 F, Te shares corners with 5 Cu.", "Occupations of the d shells' natural orbitals, out of 1 for each spin, with U = 3 eV on Cu: Cu, majority 1.00, 0.99 × 3, 0.98 and minority 1.00 × 2, 0.99 × 2, 0.23.", "The electrons with a U may settle in several states, and this is the lowest that a search found in this cell. The orbitals with a U have less symmetry than the starting structure, and the atoms were free to follow.", "The band gap is indirect, from the zone-boundary point k = (0.5, 0.5, −0.5) to a point near k = (0.16, 0.19, −0.22). The least direct gap lies at the zone-boundary point k = (0.5, 0.5, −0.5). Here k is in the reciprocal axes of the conventional cell."]}, "run_times": {"relaxation_and_ground_state": ["The learned potential PET-MAD, first guess at the structure, which DFT may not use (16 atoms): 11 s on 4 vCPUs (AMD EPYC).", "r²SCAN+U single point (16 atoms, 48 k-points, spin-polarised): 25 s on 4 vCPUs (AMD EPYC).", "r²SCAN+U search for the lowest filling of the orbitals, 3 runs (16 atoms, 12 k-points, spin-polarised, light settings): 19 s to 4.1 min each on 4 vCPUs (AMD EPYC), summing to 5.2 min.", "r²SCAN+U single point, 21 runs: from 10 s (16 atoms, 30 k-points, light settings) to 42 s (16 atoms, 75 k-points, spin-polarised, light settings) on 4 vCPUs (AMD EPYC), summing to 8.7 min.", "r²SCAN+U single point, 10 runs (spin-polarised): from 13 s (32 atoms, 15 k-points, light settings) to 46 s (16 atoms, 180 k-points) on 16 vCPUs (AMD EPYC), summing to 4.0 min.", "r²SCAN+U relaxation, 4 runs (16 atoms, spin-polarised): from 11 s (40 k-points, 2 steps) to 71 s (108 k-points, 16 steps) on 16 vCPUs (AMD EPYC), summing to 2.4 min.", "r²SCAN+U single point with band energies, 4 runs (16 atoms, spin-polarised): from 13 s (30 k-points, bands at 18 k-points) to 80 s (180 k-points, bands at 198 k-points) on 16 vCPUs (AMD EPYC), summing to 3.0 min.", "r²SCAN+U+SOC single point with band energies (16 atoms, 30 k-points, bands at 18 k-points): 25 s on 16 vCPUs (AMD EPYC).", "Together these used 3.6 vCPU-hours."]}}